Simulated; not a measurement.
{"formula": "Ca8Rh3Pd2", "space_group": "Cmmm", "property": "plasma frequency and Fermi velocity", "method": {"name": "r²SCAN", "program": "The DFT code and BoltzTraP2 26.3.1", "known_error": "In our tests on 28 metals, its plasma frequencies missed the measured ones by 13% in the median and were mostly too high, most of all in the magnets Fe and FeSn, at 1.7 and 2.6 times the measured."}, "notes": ["BoltzTraP2 interpolated the bands from 312 irreducible k-points. The sums over the Fermi surface are at 300 K, without spin–orbit coupling. The plasma frequency is Drude's, unscreened. All electrons are taken to have one mean free path λ, which isn't calculated. Correlations that make electrons heavier are left out."], "values": {"plasma_frequency_eV": 2.71, "rms_fermi_velocity_1e5_m_per_s": 3.66, "resistivity_times_mean_free_path_1e-16_ohm_m2": 25.8, "lowest_plasma_frequency_eV": 2.5, "highest_plasma_frequency_eV": 2.85, "resistivity_times_mean_free_path_along_best_axis_1e-16_ohm_m2": 23.8, "resistivity_times_mean_free_path_along_worst_axis_1e-16_ohm_m2": 30.0}, "structure": {"cell": {"a": 9.789, "b": 13.94, "c": 4.894}, "sites": [["Ca", "4i", 0, 0.1192, 0], ["Ca", "4i", 0, 0.38, 0], ["Ca", "8q", 0.2482, 0.3806, 0.5], ["Rh", "2c", 0.5, 0, 0.5], ["Rh", "4g", 0.2556, 0, 0], ["Pd", "4j", 0, 0.2527, 0.5]], "relaxed_in": "r²SCAN", "starting_structure": "a calculated one from the Alexandria database"}, "ground_state": {"method": "r²SCAN", "program": "dft", "energy_above_hull_meV_per_atom": 75, "magnetic_order": "none"}, "notes_on_the_results": {"notes": ["The plasma frequency is 2.85 eV along c, 2.78 along b and 2.50 along a, with a root mean square of 2.71. On their own k-mesh, these sums have 0.54 states per eV and atom at the Fermi level.", "The resistivity times λ is 23.8 × 10⁻¹⁶ Ω m² along c, 24.5 along b and 30.0 along a, with a harmonic mean of 25.8."]}, "run_times": {"this_property": ["r²SCAN single point with band energies, 5 runs (13 atoms, 128 k-points): from 10 s (bands at 48 k-points) to 36 s (bands at 320 k-points) on 16 vCPUs (Intel Xeon), summing to 2.1 min.", "BoltzTraP2, band interpolation and Boltzmann transport, 3 runs (13 atoms): from 2 s (6 bands, 48 irreducible k-points) to 4 s (7 bands, 312 irreducible k-points) on 4 vCPUs (AMD EPYC), summing to 9 s.", "Together these used 35 vCPU-minutes."]}}